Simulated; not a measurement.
{"material": "amorphous Ta₅₁Nb₄₉ oxide", "family": "amorphous high-κ oxides", "design": {"base": "Ta", "second": "Nb", "second_percent": 49, "third": null, "third_percent": 0, "fourth": null, "fourth_percent": 0, "nitrogen": 0}, "nominal_atomic_percent": {"Nb": 14.0, "O": 71.43, "Ta": 14.57}, "method": "One cell of this glass, which learned potentials quenched from the melt and DFT then relaxed. One cell's values scatter about the glass's. Springs kept the hot anions from pairing. So fast a quench leaves more disorder than a real glass has, and the composition may really crystallise or unmix. VASP then calculated the cells in r²SCAN+rVV10 at one k-point, without spin. A cell counts as relaxed if no force is over 0.15 eV/Å. A learned potential proposes how the ions follow a strain or a field, and directions in which it slides are pinned. That can leave one cell's modulus a fifth too high. The moduli are Voigt's averages, an upper bound. Neighbours are counted within 1.32 times the cation's usual distance to its three nearest anions, and their means are over the cations. The mean bond length averages each kind of bond's median. The formation energy is from the elements' crystals and molecules, whose runs had their own cutoff and k-meshes, with no correction. The electrons' responses are plain r²SCAN's. The spectrum is of independent electrons on a finer mesh, with the empty bands raised by HSE06's shift. Tauc's line is fitted where α is 30,000 to 200,000 per cm, and no gap is given where it ends well below the cells' lowest transitions. The index is at 633 nm, from ε∞ in a finite field, with that spectrum's dispersion.", "check_against_measurements": {"summary": "Against measurements on dense films and bulk glasses of oxides and oxynitrides, this method's mean error, and its root-mean-square error in a change, were: density 1% low and 5% (45 cases); Young's modulus 18% low and 21% (29 cases); index 1% high and 3% (34 cases); dielectric constant κ 3% low and 37% (76 cases); Tauc gap 13% low and 23% (31 cases, and 1 with no value). Over amorphous materials of all sorts, they were 1% high and 2% for 50 bond lengths, and 1% high and 13% for 53 coordination numbers. No formation energy or thermal conductivity was compared.", "properties": {"density": {"bar": "met", "least_change_taken_as_resolved": "12%"}, "Young's modulus": {"bar": "missed, with an error in a change of 21% (23% among films), against a bar of 11% and 64% for predicting no change", "least_change_taken_as_resolved": "26%"}, "refractive index": {"bar": "missed, with an error in a change of 4.1% among films, against a bar of 3.5% and 19% for predicting no change", "least_change_taken_as_resolved": "7%"}, "dielectric constant κ": {"bar": "missed, with an error in a change of 37% (45% among films), against a bar of 15% and 90% for predicting no change", "least_change_taken_as_resolved": "57%"}, "Tauc gap": {"bar": "missed, with an error in a change of 23%, against a bar of 9% and 39% for predicting no change", "least_change_taken_as_resolved": "26%"}, "mean bond length": {"bar": "missed, with an error in a change of 2.7% among films, against a bar of 2% and 22% for predicting no change", "least_change_taken_as_resolved": "4%"}, "mean coordination number": {"bar": "missed, with an error in a change of 13% (15% among films), against a bar of 10% and 69% for predicting no change", "least_change_taken_as_resolved": "17%"}}}, "atoms_in_the_cell": {"Nb": 14, "O": 70, "Ta": 14}, "density_g_per_cm3": 5.513, "youngs_modulus_gpa": 67.216, "mean_coordination": 5.464, "mean_bond_length_angstrom": 1.943, "formation_energy_ev_per_atom": -2.917, "bulk_modulus_gpa": 46.928, "shear_modulus_gpa": 26.646, "failures": [], "structure_from_the_learned_potential": {"cubic_cell_side_angstrom": 11.432, "positions_angstrom": {"Nb": [[1.103, 2.639, 1.547], [10.471, 3.579, 8.384], [11.146, 5.423, 4.998], [4.562, 11.149, 5.56], [9.872, 4.811, 2.345], [3.02, 0.029, 8.941], [6.513, 0.025, 8.86], [2.687, 7.81, 5.075], [3.102, 4.672, 0.065], [7.976, 0.853, 5.608], [4.355, 4.821, 5.596], [6.534, 6.557, 9.312], [4.338, 1.425, 0.226], [2.398, 7.795, 10.234]], "O": [[3.043, 6.527, 0.179], [3.03, 8.529, 3.338], [1.363, 4.384, 0.77], [6.104, 1.964, 8.491], [7.463, 10.479, 4.802], [5.841, 3.034, 2.976], [10.264, 1.533, 8.362], [7.529, 9.793, 0.229], [10.734, 4.965, 9.566], [2.608, 5.089, 9.687], [3.923, 6.602, 6.006], [10.848, 6.932, 6.182], [4.715, 10.988, 7.615], [6.025, 4.782, 8.976], [3.222, 9.539, 8.998], [3.113, 4.283, 7.047], [1.547, 7.59, 8.468], [3.074, 2.633, 1.224], [0.846, 3.858, 4.804], [4.244, 9.116, 6.129], [0.605, 7.015, 10.869], [3.523, 3.311, 4.709], [1.293, 11.378, 8.281], [5.585, 8.912, 1.899], [10.363, 7.745, 8.902], [10.86, 3.254, 2.311], [10.65, 4.323, 6.778], [4.817, 0.428, 10.087], [7.94, 4.025, 2.18], [8.021, 8.735, 2.709], [6.023, 1.925, 0.684], [5.006, 5.506, 3.848], [4.172, 11.429, 1.451], [7.107, 6.383, 2.015], [8.299, 6.336, 9.514], [9.873, 5.354, 0.599], [0.936, 3.033, 8.744], [0.455, 1.431, 0.398], [5.934, 4.33, 6.37], [8.155, 1.663, 3.866], [3.745, 3.038, 10.34], [4.167, 7.38, 9.178], [9.485, 4.838, 4.383], [6.247, 7.527, 7.7], [7.918, 2.532, 6.447], [4.881, 4.784, 0.956], [8.738, 1.736, 0.905], [1.712, 10.357, 1.705], [9.135, 7.713, 0.221], [1.474, 8.778, 6.05], [6.248, 7.29, 11.035], [7.502, 11.351, 7.35], [1.479, 1.687, 3.187], [7.998, 0.379, 10.014], [7.339, 0.047, 2.054], [3.309, 1.702, 8.085], [6.122, 9.629, 9.139], [10.795, 9.929, 7.341], [1.586, 6.404, 4.751], [9.775, 0.421, 5.806], [5.849, 0.985, 5.51], [2.418, 0.371, 10.74], [8.559, 3.618, 8.752], [0.777, 1.538, 6.184], [4.931, 10.395, 3.806], [11.125, 5.998, 3.072], [1.135, 9.405, 10.519], [10.331, 10.748, 0.302], [3.012, 0.604, 5.266], [3.411, 8.932, 0.217]], "Ta": [[11.121, 0.393, 7.21], [2.719, 3.448, 8.655], [4.79, 8.797, 8.0], [10.271, 6.612, 10.476], [6.934, 3.433, 7.849], [7.376, 2.155, 2.247], [7.442, 7.976, 0.933], [3.75, 9.583, 1.875], [6.005, 4.884, 2.411], [1.927, 2.306, 4.868], [6.79, 10.041, 3.148], [0.881, 10.843, 0.184], [0.062, 8.174, 7.46], [8.571, 11.365, 0.293]]}}, "structure_relaxed_by_dft": {"cubic_cell_side_angstrom": 11.427, "positions_angstrom": {"Nb": [[1.09, 2.639, 1.563], [10.469, 3.573, 8.395], [11.124, 5.423, 4.999], [4.562, 11.161, 5.547], [9.849, 4.828, 2.348], [3.04, 0.02, 8.934], [6.504, 0.014, 8.862], [2.691, 7.814, 5.08], [3.106, 4.677, 0.076], [7.99, 0.847, 5.608], [4.355, 4.839, 5.598], [6.503, 6.546, 9.316], [4.329, 1.438, 0.222], [2.39, 7.783, 10.212]], "O": [[3.053, 6.522, 0.185], [3.025, 8.51, 3.331], [1.374, 4.392, 0.801], [6.093, 1.952, 8.476], [7.42, 10.489, 4.798], [5.838, 3.037, 2.981], [10.261, 1.521, 8.394], [7.532, 9.783, 0.23], [10.718, 4.955, 9.588], [2.603, 5.089, 9.692], [3.927, 6.614, 6.038], [10.829, 6.947, 6.171], [4.709, 10.969, 7.604], [6.0, 4.766, 8.998], [3.234, 9.512, 8.976], [3.118, 4.276, 7.041], [1.552, 7.578, 8.452], [3.07, 2.614, 1.231], [0.823, 3.857, 4.791], [4.247, 9.116, 6.095], [0.617, 7.023, 10.849], [3.511, 3.344, 4.69], [1.294, 11.359, 8.295], [5.585, 8.893, 1.899], [10.367, 7.738, 8.892], [10.841, 3.266, 2.301], [10.664, 4.327, 6.792], [4.821, 0.412, 10.071], [7.936, 4.011, 2.16], [8.016, 8.746, 2.711], [6.023, 1.935, 0.673], [5.018, 5.519, 3.854], [4.188, 11.416, 1.418], [7.163, 6.369, 2.037], [8.276, 6.337, 9.512], [9.878, 5.364, 0.609], [0.946, 3.034, 8.768], [0.458, 1.44, 0.386], [5.935, 4.336, 6.367], [8.13, 1.65, 3.864], [3.761, 3.033, 10.337], [4.188, 7.352, 9.176], [9.454, 4.852, 4.388], [6.246, 7.498, 7.684], [7.913, 2.521, 6.447], [4.893, 4.787, 0.96], [8.752, 1.732, 0.903], [1.728, 10.371, 1.701], [9.134, 7.713, 0.218], [1.474, 8.793, 6.042], [6.239, 7.26, 11.057], [7.491, 11.341, 7.342], [1.469, 1.681, 3.196], [7.985, 0.39, 10.01], [7.331, 0.051, 2.035], [3.303, 1.692, 8.066], [6.117, 9.605, 9.128], [10.764, 9.928, 7.346], [1.6, 6.392, 4.784], [9.792, 0.434, 5.799], [5.835, 1.004, 5.513], [2.439, 0.39, 10.734], [8.551, 3.628, 8.742], [0.793, 1.558, 6.218], [4.894, 10.411, 3.772], [11.134, 5.994, 3.085], [1.171, 9.411, 10.504], [10.342, 10.734, 0.288], [3.01, 0.62, 5.262], [3.411, 8.912, 0.219]], "Ta": [[11.127, 0.397, 7.23], [2.728, 3.443, 8.658], [4.793, 8.773, 7.972], [10.257, 6.619, 10.465], [6.923, 3.432, 7.849], [7.368, 2.14, 2.229], [7.432, 7.964, 0.945], [3.735, 9.578, 1.876], [6.017, 4.879, 2.418], [1.926, 2.317, 4.874], [6.765, 10.041, 3.132], [0.892, 10.854, 0.173], [0.064, 8.184, 7.439], [8.578, 11.354, 0.288]]}}, "run_times": ["melt and quench on the learned potential PET-MAD-S 1.6, 6 runs (98 atoms): 4,068 to 7,505 s each on 4 vCPUs (AMD EPYC, Intel Xeon).", "r²SCAN+rVV10 relaxation in VASP, 6 runs (98 atoms): 383 to 1,455 s each on 16 vCPUs (AMD EPYC, Intel Xeon).", "r²SCAN response to a field in VASP, 4 runs (98 atoms): 2,227 to 3,249 s each on 16 vCPUs (AMD EPYC, Intel Xeon).", "r²SCAN+rVV10 force constants in VASP, 4 runs (98 atoms): 567 to 1,220 s each on 16 vCPUs (AMD EPYC, Intel Xeon).", "r²SCAN+rVV10 elastic constants in VASP, 6 runs (98 atoms): 1,061 to 1,434 s each on 16 vCPUs (AMD EPYC, Intel Xeon).", "HSE06 levels in VASP, 4 runs (98 atoms): 211 to 529 s each on 16 vCPUs (AMD EPYC).", "r²SCAN optical spectrum in VASP, 4 runs (98 atoms): 539 to 862 s each on 16 vCPUs (AMD EPYC, Intel Xeon).", "r²SCAN response to a field in VASP (again, by damped steps, as the Born charges had missed their sum rule) (98 atoms): 4,603 s on 16 vCPUs (Intel Xeon)."]}